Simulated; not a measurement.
{"formula": "LiBeH3", "space_group": "P-1", "property": "electric field gradients and quadrupole couplings", "method": {"name": "r²SCAN", "program": "dft", "known_error": "In our tests on 74 crystals, 83 quadrupole couplings of various elements lay typically 10% from the measured ones, and within 25% four times in five, though small ones can be far off."}, "notes": ["The gradients are for atoms at rest. Vzz is the tensor's principal value of largest size. A coupling is the size of eQVzz/h, for the isotope's tabulated quadrupole moment Q (Stone, IAEA, INDC(NDS)-0833, 2021). A site's number counts its element's sites in the structure's order.", "Our tests had no ²H.", "The remaining notes are on the crystal's structure and ground state.", "The gap in r²SCAN is typically 20 to 30% too narrow, by our tests."], "caution": "Some of these results are doubtful; see the notes after them.", "values": {"sites": {"Li1": {"Vzz_1e21_V_per_m2": -0.021, "asymmetry": 0.82, "Vzz_axis": "at 32° to the line to its nearest atom, an H", "isotope": "7Li", "quadrupole_coupling_size_MHz": 0.02, "highest_NQR_line_MHz": 0.011}, "Li2": {"Vzz_1e21_V_per_m2": -0.072, "asymmetry": 0.52, "Vzz_axis": "towards a neighbouring H", "isotope": "7Li", "quadrupole_coupling_size_MHz": 0.07, "highest_NQR_line_MHz": 0.036}, "Li3": {"Vzz_1e21_V_per_m2": -0.062, "asymmetry": 0.77, "Vzz_axis": "at 15° to the line to its nearest atom, an H", "isotope": "7Li", "quadrupole_coupling_size_MHz": 0.06, "highest_NQR_line_MHz": 0.033}, "Be1": {"Vzz_1e21_V_per_m2": 0.39, "asymmetry": 0.96, "isotope": "9Be", "quadrupole_coupling_size_MHz": 0.503, "highest_NQR_line_MHz": 0.287}, "Be2": {"Vzz_1e21_V_per_m2": 0.35, "asymmetry": 0.95, "isotope": "9Be", "quadrupole_coupling_size_MHz": 0.444, "highest_NQR_line_MHz": 0.253}, "Be3": {"Vzz_1e21_V_per_m2": -0.42, "asymmetry": 0.66, "isotope": "9Be", "quadrupole_coupling_size_MHz": 0.543, "highest_NQR_line_MHz": 0.291}, "H1": {"Vzz_1e21_V_per_m2": 0.87, "asymmetry": 0.11, "isotope": "2H", "quadrupole_coupling_size_MHz": 0.06, "highest_NQR_line_MHz": 0.047}, "H2": {"Vzz_1e21_V_per_m2": 0.89, "asymmetry": 0.13, "isotope": "2H", "quadrupole_coupling_size_MHz": 0.061, "highest_NQR_line_MHz": 0.048}, "H3": {"Vzz_1e21_V_per_m2": 1.07, "asymmetry": 0.35, "isotope": "2H", "quadrupole_coupling_size_MHz": 0.074, "highest_NQR_line_MHz": 0.062}, "H4": {"Vzz_1e21_V_per_m2": 1.0, "asymmetry": 0.43, "isotope": "2H", "quadrupole_coupling_size_MHz": 0.069, "highest_NQR_line_MHz": 0.059}, "H5": {"Vzz_1e21_V_per_m2": 0.92, "asymmetry": 0.15, "isotope": "2H", "quadrupole_coupling_size_MHz": 0.063, "highest_NQR_line_MHz": 0.05}, "H6": {"Vzz_1e21_V_per_m2": 1.59, "asymmetry": 0.15, "isotope": "2H", "quadrupole_coupling_size_MHz": 0.11, "highest_NQR_line_MHz": 0.086}, "H7": {"Vzz_1e21_V_per_m2": 0.88, "asymmetry": 0.09, "isotope": "2H", "quadrupole_coupling_size_MHz": 0.061, "highest_NQR_line_MHz": 0.047}, "H8": {"Vzz_1e21_V_per_m2": 1.31, "asymmetry": 0.5, "isotope": "2H", "quadrupole_coupling_size_MHz": 0.091, "highest_NQR_line_MHz": 0.079}, "H9": {"Vzz_1e21_V_per_m2": 1.3, "asymmetry": 0.5, "isotope": "2H", "quadrupole_coupling_size_MHz": 0.09, "highest_NQR_line_MHz": 0.079}}}, "structure": {"cell": {"a": 6.037, "b": 6.163, "c": 6.802, "alpha": 103.87, "beta": 97.1, "gamma": 90.35}, "sites": [["Li", "2i", 0.0116, 0.2516, 0.0056], ["Li", "2i", 0.2418, 0.9318, 0.6874], ["Li", "2i", 0.2538, 0.4254, 0.7023], ["Be", "2i", 0.2253, 0.1166, 0.317], ["Be", "2i", 0.2285, 0.548, 0.3249], ["Be", "2i", 0.4361, 0.7814, 0.125], ["H", "2i", 0.0262, 0.0363, 0.186], ["H", "2i", 0.0284, 0.5639, 0.1964], ["H", "2i", 0.2043, 0.1345, 0.5213], ["H", "2i", 0.2237, 0.6337, 0.5355], ["H", "2i", 0.2928, 0.7292, 0.9373], ["H", "2i", 0.2894, 0.3202, 0.2708], ["H", "2i", 0.33, 0.2231, 0.8889], ["H", "2i", 0.4223, 0.6343, 0.2608], ["H", "2i", 0.4227, 0.0018, 0.2569]], "relaxed_in": "r²SCAN", "starting_structure": "a calculated one from the Alexandria database"}, "ground_state": {"method": "r²SCAN", "program": "dft", "energy_above_hull_meV_per_atom": 1, "magnetic_order": "none"}, "notes_on_the_results": {"notes": ["Where the asymmetry is near 1, Vzz's sign and axis say little."]}, "run_times": {"this_property": ["r²SCAN single point with electric field gradients (30 atoms, 168 k-points): 9 s on 16 vCPUs (Intel Xeon)."]}}